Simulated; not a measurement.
{"formula": "SrTe", "space_group": "Fm-3m", "property": "the elastic constants, and the bulk, shear and Young's moduli", "method": {"name": "small strains, starting from the crystal as relaxed in r²SCAN+D4", "program": "our DFT code", "run_in": "r²SCAN+D4", "as_run": ["Our DFT code strained the relaxed crystal, in r²SCAN+D4."], "in_general": "The cell is strained slightly along each independent direction, its atoms are relaxed, and the elastic constants are read from the stresses, in the ground state's own method and magnetic order. The moduli are Hill's means for a dense polycrystal at 0 K. They say how a perfect crystal gives at first, and nothing of when it yields or breaks. Our DFT code, VASP or ABINIT gives the forces and stresses, and our own scripts fit the constants to them. Outside our DFT code they also relax the atoms, and they correct VASP's stress for its cutoff."}, "notes": ["Our DFT code strained the relaxed crystal, in r²SCAN+D4."], "structure": {"cell": {"a": 6.68}, "sites": [["Sr", "4a", 0, 0, 0], ["Te", "4b", 0.5, 0.5, 0.5]], "relaxed_in": "r²SCAN+D4", "starting_structure": "a calculated one from the Materials Project"}, "values": {"bulk_modulus_in_GPa": 36, "shear_modulus_in_GPa": 23, "Young's_modulus_in_GPa": 57}, "notes_on_the_results": {"notes": ["Elastic constants in GPa (atoms relaxed under strains of about 1%): C₁₁ = 86.2, C₁₂ = 10.9, C₄₄ = 16.4.", "A polycrystal, by Hill's mean: bulk modulus 36.0 GPa, shear modulus 23.1 GPa, Young's modulus 57.0 GPa, Poisson's ratio 0.24.", "A scan of these strained cells with the program dftd4 found no sharp step in D4."]}, "run_times": {"this_calculation": ["Our DFT code, r²SCAN+D4 relaxation in a fixed cell for the elastic constants, 3 runs (2 atoms, 6×6×6 k-mesh, 1 step): 2 to 5 s each on 4 vCPUs, summing to 11 s.", "dftd4, D4 dispersion coefficients under strain (2 atoms): 1 s on 4 vCPUs (Intel Xeon).", "Together these used 48 vCPU-seconds."]}}